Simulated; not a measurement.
{"material": "amorphous Hf₀.₇Nb₀.₃O₁.₅₆N₀.₃₉ on GaN", "family": "amorphous insulators on GaN and silicon carbide", "design": {"channel": "GaN", "host": "Hf", "guest": "Nb", "share": 0.3, "nitrogen": 0.2}, "what": "one cell of amorphous Hf₀.₇Nb₀.₃O₁.₅₆N₀.₃₉", "formula": "Hf24Nb10N14O52", "method": "Quenched from the melt with the learned potential PET-MAD, which also gave the vibrations, and relaxed with its cell in r²SCAN (our DFT code). The gap with vibrations is from one snapshot, so its difference from the gap at rest is noisy. A gap is at Γ. It passes over one filled level for every 20 anions, and up to as many empty ones that are spread over fewer than ten atoms. The optical permittivity is from r²SCAN in VASP.", "check_against_measurements": {"summary": "Barriers for holes were compared with 18 photoemission values from three groups, mostly of simple oxides on GaN. A change of insulator within one group's values was 0.63 eV off, against 1.03 eV for predicting no change, but among the metal oxides alone it was hardly better than predicting no change. Barriers for electrons failed the same check (1.6 eV off, no better than no change), and oxynitrides, the interface's own dipole and the other properties are unchecked.", "properties": {"barrier for holes": {"bar": "missed, with an error in a change of 0.63 eV, where 0.5 was allowed and predicting no change gives 1.03", "least_change_taken_as_resolved": "0.65 eV"}}, "failed": {"barrier for electrons": "an error in a change of 1.63 eV, against a bar of 0.50 and 1.60 for predicting no change"}}, "known_limit": "Against 12 measured cases on GaN and SiC, ten of this method's conduction edges were within about 0.8 eV, as often high as low. MgO's was about 3 eV too low, and that of an oxide of Al and Ti 1.5 eV too high. So a change in the barrier for electrons between insulators was no better than predicting none.", "caveats": ["By our own rule, a cell is partly crystallised if its cations' strongest Bragg peak is over half a perfect crystal's. Glassy ones have 0.15 to 0.4 of it, and some lie between.", "The hybrid's gaps of these glasses can miss those of real films by about 2 eV either way. Silica's is 9.9 eV against a measured 8.9 (Afanas'ev and Stesmans, 2000), and MgO's barriers on GaN are 2.3 eV for holes and 0.1 for electrons, against a measured 1.2 and 2.8 (Supardan and colleagues, 2019)."], "quench_ps": 13.8, "partly_crystallised": false, "density_g_cm3": 7.917, "optical_permittivity_zz": 5.19, "gap_ev": {"r2scan": 2.611, "hse06": 3.46, "dielectric_dependent_pbe0": 3.757, "dielectric_dependent_pbe0_with_vibrations": 4.151}, "cations": {"Hf": {"anions_around": 6.333, "median_bond_angstrom": 2.128}, "Nb": {"anions_around": 5.6, "median_bond_angstrom": 2.011}}, "largest_force_left_ev_angstrom": 0.042, "structure_from_learned_potential": {"lattice_angstrom": [[10.973, 0.0, 0.0], [0.0, 10.973, 0.0], [0.0, 0.0, 10.973]], "sites_fractional": [["O", 0.9326, 0.3627, 0.8304], ["Nb", 0.5461, 0.6917, 0.4683], ["N", 0.6588, 0.3532, 0.7383], ["O", 0.962, 0.9214, 0.2086], ["Hf", 0.9376, 0.9821, 0.6738], ["Nb", 0.7308, 0.9143, 0.5026], ["N", 0.5791, 0.1438, 0.2272], ["Hf", 0.4902, 0.3964, 0.6574], ["O", 0.2372, 0.5504, 0.9318], ["O", 0.2084, 0.8426, 0.1676], ["Hf", 0.4307, 0.1472, 0.8364], ["N", 0.4447, 0.2134, 0.66], ["O", 0.568, 0.408, 0.2513], ["O", 0.117, 0.4558, 0.3381], ["N", 0.4662, 0.641, 0.3249], ["Hf", 0.3163, 0.7687, 0.3084], ["Hf", 0.0917, 0.4409, 0.8537], ["Hf", 0.224, 0.2108, 0.0364], ["N", 0.4978, 0.5416, 0.0611], ["Hf", 0.5271, 0.2684, 0.366], ["O", 0.5239, 0.5913, 0.7864], ["O", 0.1802, 0.8842, 0.3999], ["O", 0.8492, 0.4638, 0.2168], ["Hf", 0.5434, 0.7657, 0.0736], ["N", 0.621, 0.7975, 0.6169], ["O", 0.0553, 0.819, 0.9754], ["O", 0.2397, 0.174, 0.8377], ["O", 0.388, 0.1423, 0.4104], ["O", 0.4115, 0.192, 0.0186], ["Nb", 0.9937, 0.5377, 0.253], ["O", 0.8306, 0.1951, 0.3182], ["N", 0.7386, 0.95, 0.3201], ["Hf", 0.3941, 0.4911, 0.2267], ["N", 0.0928, 0.0765, 0.0682], ["N", 0.4109, 0.8485, 0.4764], ["N", 0.0373, 0.1406, 0.6456], ["O", 0.3527, 0.5047, 0.6068], ["O", 0.0852, 0.148, 0.3456], ["O", 0.9144, 0.3936, 0.4734], ["Nb", 0.4126, 0.5373, 0.9113], ["Hf", 0.2479, 0.2437, 0.3342], ["Hf", 0.9436, 0.2116, 0.4702], ["Hf", 0.7606, 0.4153, 0.5744], ["O", 0.8739, 0.0308, 0.5007], ["O", 0.8286, 0.7764, 0.8084], ["O", 0.2549, 0.0385, 0.5933], ["Nb", 0.4188, 0.0136, 0.5413], ["O", 0.1859, 0.2901, 0.5046], ["Hf", 0.2003, 0.4843, 0.5254], ["Nb", 0.6672, 0.6913, 0.7379], ["O", 0.9386, 0.6817, 0.3211], ["O", 0.0153, 0.6133, 0.8358], ["O", 0.264, 0.6196, 0.1888], ["O", 0.6095, 0.9488, 0.0621], ["O", 0.1637, 0.3815, 0.7016], ["O", 0.595, 0.5512, 0.5535], ["O", 0.6965, 0.7507, 0.4031], ["Hf", 0.9042, 0.6917, 0.9609], ["Hf", 0.2106, 0.7909, 0.5676], ["O", 0.9109, 0.0005, 0.8615], ["O", 0.4182, 0.379, 0.846], ["O", 0.4535, 0.9856, 0.7158], ["Hf", 0.9453, 0.6856, 0.6736], ["O", 0.0272, 0.6063, 0.0922], ["O", 0.0669, 0.8496, 0.6726], ["O", 0.8123, 0.0682, 0.0548], ["O", 0.2458, 0.6562, 0.442], ["Hf", 0.8106, 0.7965, 0.2443], ["Nb", 0.9714, 0.9728, 0.0275], ["O", 0.1161, 0.3426, 0.9982], ["O", 0.6824, 0.6822, 0.1675], ["O", 0.7476, 0.9981, 0.6965], ["O", 0.6189, 0.1156, 0.8503], ["O", 0.3202, 0.7736, 0.712], ["Nb", 0.7428, 0.0926, 0.2183], ["O", 0.4433, 0.8635, 0.1943], ["N", 0.7988, 0.5691, 0.689], ["Hf", 0.1974, 0.7092, 0.0402], ["N", 0.5974, 0.8088, 0.8777], ["Nb", 0.1911, 0.1968, 0.6628], ["O", 0.865, 0.8184, 0.5692], ["O", 0.7075, 0.3461, 0.0227], ["O", 0.6006, 0.0476, 0.5153], ["O", 0.3723, 0.3834, 0.3824], ["O", 0.394, 0.9807, 0.9375], ["Hf", 0.652, 0.1701, 0.6594], ["Hf", 0.1267, 0.9883, 0.2565], ["Nb", 0.4252, 0.8428, 0.8312], ["Hf", 0.4571, 0.0433, 0.1236], ["O", 0.2845, 0.0932, 0.2051], ["Hf", 0.7186, 0.9689, 0.8989], ["O", 0.2824, 0.3337, 0.1753], ["O", 0.8163, 0.2342, 0.6068], ["N", 0.6141, 0.3161, 0.5106], ["O", 0.0967, 0.6205, 0.5986], ["O", 0.7664, 0.5716, 0.9657], ["Hf", 0.7703, 0.4114, 0.8675], ["O", 0.8242, 0.829, 0.0523], ["Hf", 0.6806, 0.4846, 0.1289], ["N", 0.3742, 0.7386, 0.9669]]}, "structure_after_r2scan": {"lattice_angstrom": [[11.233, 0.113, 0.05], [0.113, 10.676, 0.222], [0.05, 0.222, 10.921]], "sites_fractional": [["O", 0.9403, 0.3529, 0.8338], ["Nb", 0.5392, 0.6997, 0.4674], ["N", 0.6636, 0.3586, 0.74], ["O", 0.9619, 0.9177, 0.2064], ["Hf", 0.9346, 0.9908, 0.6697], ["Nb", 0.7329, 0.9197, 0.4992], ["N", 0.5751, 0.143, 0.2281], ["Hf", 0.4923, 0.404, 0.6586], ["O", 0.2347, 0.5475, 0.9343], ["O", 0.2036, 0.8426, 0.1689], ["Hf", 0.4363, 0.141, 0.8345], ["N", 0.4552, 0.2134, 0.6552], ["O", 0.5728, 0.3992, 0.2544], ["O", 0.1221, 0.445, 0.3427], ["N", 0.4677, 0.6346, 0.3339], ["Hf", 0.3127, 0.7693, 0.3094], ["Hf", 0.0921, 0.4382, 0.8537], ["Hf", 0.2277, 0.2048, 0.0317], ["N", 0.5034, 0.5413, 0.059], ["Hf", 0.5289, 0.2571, 0.3792], ["O", 0.5021, 0.6167, 0.7873], ["O", 0.1857, 0.8936, 0.3998], ["O", 0.8478, 0.46, 0.2038], ["Hf", 0.5417, 0.7606, 0.0757], ["N", 0.6308, 0.8055, 0.6214], ["O", 0.0508, 0.8147, 0.976], ["O", 0.2446, 0.1688, 0.8366], ["O", 0.3843, 0.1332, 0.4083], ["O", 0.4122, 0.1905, 0.014], ["Nb", 0.9761, 0.5209, 0.2835], ["O", 0.8224, 0.2072, 0.3054], ["N", 0.7466, 0.958, 0.3163], ["Hf", 0.4024, 0.4846, 0.2245], ["N", 0.0917, 0.0742, 0.0617], ["N", 0.4152, 0.8458, 0.4772], ["N", 0.0377, 0.1453, 0.6318], ["O", 0.3562, 0.511, 0.5998], ["O", 0.0825, 0.1591, 0.3414], ["O", 0.9044, 0.4154, 0.4406], ["Nb", 0.4076, 0.539, 0.915], ["Hf", 0.2466, 0.2488, 0.3284], ["Hf", 0.9337, 0.2161, 0.4521], ["Hf", 0.7582, 0.4303, 0.5682], ["O", 0.8716, 0.0428, 0.4925], ["O", 0.8261, 0.7756, 0.8125], ["O", 0.2592, 0.0301, 0.5989], ["Nb", 0.4223, 0.0123, 0.5445], ["O", 0.2078, 0.2869, 0.5082], ["Hf", 0.2045, 0.486, 0.5291], ["Nb", 0.667, 0.6865, 0.7379], ["O", 0.9216, 0.674, 0.3363], ["O", 0.0113, 0.6106, 0.8447], ["O", 0.2735, 0.6183, 0.1956], ["O", 0.6132, 0.9474, 0.0681], ["O", 0.1644, 0.3816, 0.7002], ["O", 0.5992, 0.5637, 0.5772], ["O", 0.6882, 0.7569, 0.4008], ["Hf", 0.9039, 0.6804, 0.9742], ["Hf", 0.2053, 0.7971, 0.5735], ["O", 0.9082, 0.0035, 0.8556], ["O", 0.4199, 0.3823, 0.8407], ["O", 0.4565, 0.9803, 0.7177], ["Hf", 0.9451, 0.6891, 0.6801], ["O", 0.0223, 0.6067, 0.1138], ["O", 0.062, 0.856, 0.6723], ["O", 0.811, 0.0694, 0.0474], ["O", 0.2383, 0.6609, 0.4446], ["Hf", 0.8068, 0.7952, 0.2438], ["Nb", 0.9705, 0.9736, 0.023], ["O", 0.1166, 0.3397, 0.003], ["O", 0.6835, 0.6775, 0.1666], ["O", 0.7487, 0.0027, 0.6876], ["O", 0.6194, 0.1103, 0.8458], ["O", 0.3121, 0.7763, 0.7151], ["Nb", 0.7376, 0.1036, 0.2057], ["O", 0.4403, 0.8599, 0.1951], ["N", 0.806, 0.5709, 0.6869], ["Hf", 0.1901, 0.7022, 0.0495], ["N", 0.5994, 0.8019, 0.8856], ["Nb", 0.1882, 0.1917, 0.661], ["O", 0.867, 0.8238, 0.5635], ["O", 0.7128, 0.3276, 0.0307], ["O", 0.5998, 0.0601, 0.5048], ["O", 0.3778, 0.3756, 0.3799], ["O", 0.4054, 0.9725, 0.941], ["Hf", 0.6558, 0.1764, 0.6565], ["Hf", 0.1202, 0.9919, 0.2517], ["Nb", 0.4269, 0.828, 0.8322], ["Hf", 0.4606, 0.0417, 0.1252], ["O", 0.2786, 0.096, 0.2023], ["Hf", 0.7212, 0.9567, 0.9001], ["O", 0.2907, 0.3399, 0.1682], ["O", 0.8199, 0.249, 0.5975], ["N", 0.615, 0.3314, 0.5116], ["O", 0.0963, 0.621, 0.6074], ["O", 0.7679, 0.5595, 0.9604], ["Hf", 0.7777, 0.3945, 0.872], ["O", 0.8243, 0.8284, 0.0496], ["Hf", 0.6819, 0.4745, 0.1283], ["N", 0.3675, 0.7352, 0.9726]]}, "run_times": ["r²SCAN and HSE06 on the channel's crystal in our DFT code (4 atoms): 11 s on 16 vCPUs (Intel Xeon).", "melt, quench and vibrations of the glass with PET-MAD, 6 runs (100 atoms): 852 to 2,712 s each on 4 vCPUs (AMD EPYC, Intel Xeon).", "r²SCAN relaxation of the glass in our DFT code, 6 runs (100 atoms): 165 to 1,984 s each on 16 vCPUs (AMD EPYC, Intel Xeon).", "levels of the glass in our DFT code, once with HSE06 and twice with dielectric-dependent PBE0, 6 runs (100 atoms): 348 to 822 s each on 16 vCPUs (AMD EPYC, Intel Xeon).", "melt and quench of the insulator on the channel with PET-MAD, 10 runs (283 atoms): 808 to 1,957 s each on 16 vCPUs (AMD EPYC, Intel Xeon).", "r²SCAN relaxation of the stack in our DFT code, 10 runs (373 atoms): 467 to 1,221 s each on 16 vCPUs (Intel Xeon)."]}